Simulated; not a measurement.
{"formula": "PrAu2In", "space_group": "Fm-3m", "property": "surface energy and work function", "of": {"face": "(1 1 1)", "termination": "half a plane of In, with Au at 1.03 Å beneath it as cut"}, "method": {"name": "r²SCAN on a slab", "program": "our DFT code"}, "notes": ["The cut leaves half of one plane on each side, and a face that ends in a whole plane can have very different values.", "The cut breaks 18.2 Au–In (3.09 Å), 13.6 Au–Au (3.56 Å), 13.6 Pr–In (3.56 Å) and 9.1 Pr–Au (3.09 Å) bonds per nm², for the two new faces together.", "The slab is bare and stoichiometric. A learned potential (PET-OMat) chose its cut and starting positions, from which r²SCAN relaxed it.", "The values leave out spin–orbit coupling.", "The remaining notes are on the crystal's structure and ground state.", "Pr is calculated as trivalent, with its 4f electrons held in the core, so their moment and levels are left out. Its PAW file is pslibrary's, regenerated with an added f projector that was set by agreement with VASP.", "The ground state's values with spin–orbit coupling are our DFT code's without it, plus the changes that VASP finds in r²SCAN, since our DFT code can't add it with our PAW files that hold 4f electrons in the core."], "caution": "Some of these results are doubtful; see the notes after them.", "values": {"surface_energy_J_per_m2": null, "work_function_eV": null}, "structure": {"cell": {"a": 7.129}, "sites": [["Pr", "4a", 0, 0, 0], ["Au", "8c", 0.25, 0.25, 0.25], ["In", "4b", 0.5, 0.5, 0.5]], "relaxed_in": "r²SCAN", "starting_structure": "a measured one from the Crystallography Open Database", "slab": {"atoms": 32, "thickness_A": 16.5, "surface_cell": {"a": 5.04, "b": 8.73, "gamma": 90.0}}}, "ground_state": {"method": "r²SCAN", "program": "our DFT code", "energy_above_hull_meV_per_atom": 0, "magnetic_order_without_4f_moments": "none"}, "notes_on_the_results": {"notes": ["More than 3.5 Å below the face, neighbouring atoms move 0.5 Å against each other as the slab relaxes, so it may no longer be a piece of this crystal. So its figures are unreliable, and none is given as a value."], "on_the_method": {"known_error": "None applies, since it gives no value."}}, "run_times": {"this_property": ["The learned potential PET-OMat, first guess at the structure, which DFT may not use (4 atoms): 8 s on 4 vCPUs (AMD EPYC).", "The learned potential PET-OMat, screening and relaxations of candidate slabs, 3 runs (at most 112 atoms): from 30 s (1 face) to 2.5 min (8 faces) on 16 vCPUs (AMD EPYC), summing to 3.7 min.", "Our DFT code, r²SCAN relaxation in a fixed cell, 5 runs (cell with vacuum): from 14 s (16 atoms, 64 k-points, 5 steps) to 57 s (32 atoms, 40 k-points, 5 steps) on 16 vCPUs (AMD EPYC), summing to 2.6 min.", "Our DFT code, r²SCAN single point, 5 runs: from 14 s (16 atoms, 121 k-points, cell with vacuum) to 49 s (32 atoms, 77 k-points, cell with vacuum) on 16 vCPUs (AMD EPYC), summing to 2.5 min.", "Our DFT code, r²SCAN single point, 4 runs: from 32 s (4 atoms, 1,936 k-points) to 79 s (4 atoms, 2,288 k-points) on 4 vCPUs (AMD EPYC), summing to 3.7 min.", "Together these used 2.6 vCPU-hours.", "These runs were for 5 cuts of its faces together."]}}